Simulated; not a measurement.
{"formula": "Ba3ZrNb5O12", "space_group": "P4/nmm", "property": "orbital make-up of the electronic states", "method": {"name": "r²SCAN, with Löwdin's projections of the states", "program": "our DFT code", "known_error": "In our tests on 61 crystals, our DFT code and VASP agreed within 0.05 eV on a centre and 1 point on a share nine times in ten, but another choice of orbitals often changes a share by 10 to 60% of itself, and typically moves a centre by 0.1 eV, or by 0.3 for an early metal's d and 0.7 for a metal's p."}, "notes": ["Our DFT code projects the states on free atoms' orbitals, made orthogonal by Löwdin's method, and our own script averages over energy, so counts and shares are approximate.", "A shell's centre is the mean energy of the middle 80% of its filled states, over all its element's atoms, and its marks are the means around their 10% and 90% points. Its count includes its share of the bonds, so a formally empty shell has one too.", "What a shell has below the lowest energy that is counted, as in the 2s bands of N, O and F, is left out, so its count can be short.", "Energies are from the Fermi level, and states are counted down to −12 eV, or −17 for Ba 5p. A shell may have gaps between its marks, so its centre is a mean and needn't be a level. Weight in a distant band can pull a mark far out, and the centre too.", "Densities of states are of both spins, and are converged to about 5%, except beside narrow peaks and in dips. Those at the Fermi level are averaged over about 0.1 eV, so beside a steep edge they take in its tail.", "The rest of the states lies in shells that aren't named, such as most elements' outer s, or in no orbital, as between the atoms. Most metals' empty p shells aren't projected on, so their neighbours' counts and shares take in part of that weight.", "The empty d shell of Ba is projected on for the shares, and not for the counts.", "The d shell of Ba is wide enough to take in part of the neighbours' states, so its weight at the Fermi level can be too high.", "These states are calculated without spin–orbit coupling, which would split Ba 5p."], "structure": {"origin_choice": 2, "cell": {"a": 5.917, "c": 16.455}, "sites": [["Ba", "2a", 0.75, 0.25, 0], ["Ba", "4f", 0.75, 0.25, 0.2542], ["Zr", "2c", 0.25, 0.25, 0.1265], ["Nb", "2c", 0.25, 0.25, 0.3792], ["Nb", "2c", 0.25, 0.25, 0.6211], ["Nb", "2c", 0.25, 0.25, 0.873], ["Nb", "4e", 0, 0, 0.5], ["O", "2b", 0.75, 0.25, 0.5], ["O", "2c", 0.25, 0.25, 0.2494], ["O", "2c", 0.25, 0.25, 0.7542], ["O", "2c", 0.25, 0.25, 0.9966], ["O", "8j", 0, 0, 0.6286], ["O", "8j", 0.0057, 0.0057, 0.876]], "relaxed_in": "r²SCAN", "starting_structure": "a calculated one from the Materials Project"}, "values": {"filled_shells": {"Ba 5p": {"electrons_per_atom": 5.9, "centre_eV": -13.93, "lower_mark_eV": -14.2, "upper_mark_eV": -12.8}, "Zr 4d": {"electrons_per_atom": 1.9, "centre_eV": -5.98, "lower_mark_eV": -7.4, "upper_mark_eV": -2.6}, "Nb 4d": {"electrons_per_atom": 3.3, "centre_eV": -4.05, "lower_mark_eV": -7.6, "upper_mark_eV": -0.6}, "O 2p": {"electrons_per_atom": 5.0, "centre_eV": -5.66, "lower_mark_eV": -7.5, "upper_mark_eV": -4.1}}, "states_at_the_fermi_level_per_eV_per_atom": 0.12, "mean_states_per_eV_per_atom_in_ranges_from_the_fermi_level": {"−1.5 to 0 eV": 0.15, "−0.3 to 0 eV": 0.13, "0 to 0.3 eV": 0.13, "0 to 1.5 eV": 0.38}, "shares_at_the_fermi_level_percent": {"Nb 4d": 77, "O 2p": 10, "Zr 4d": 8, "Ba 5d": 2, "the rest": 3}, "states_at_the_fermi_level_per_eV_per_atom_of_its_element": {"Ba 5d": 0.021, "Zr 4d": 0.22, "Nb 4d": 0.4, "O 2p": 0.021}}, "ground_state": {"method": "r²SCAN", "program": "our DFT code", "energy_above_hull_meV_per_atom": 4, "magnetic_order": "none"}, "notes_on_the_results": {"notes": ["Within 1.5 eV of the Fermi level the density of states, per eV and atom and averaged over about 0.1 eV, is highest (0.67) at +1.05 eV. Within 1.5 eV of the Fermi level it is lowest (0.085) at −1.30 eV."]}, "run_times": {"this_property": ["Our DFT code, r²SCAN single point with density of states, 2 runs (42 atoms, 108 k-points, 484-point k-mesh for the density of states): 1.9 to 2.0 min each on 16 vCPUs (Intel Xeon).", "Of these, the runs added for the analysis of the shells (methods run: r²SCAN) used 30 vCPU-minutes.", "Of these, the runs added for the analysis of the Fermi level (methods run: r²SCAN) used 33 vCPU-minutes.", "A calculation may also rest on runs that weren't added for it."]}}